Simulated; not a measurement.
{"series": "Core levels after a step on several surfaces: Ru(dmbd)(CO)₃ dissociates at a C–H bond of one of the diene's methyls", "what_changes": "the surface", "about": "These values are gathered from the members' own records, and the series may have further members that aren't given here. A pair of members is compared in the methods that have both. The methods disagree on it if two put it in opposite orders, each by more than any stated margin, and it's otherwise too close to tell if one is within that margin. Signs are counted likewise. A percentage is null where the mean size is within the margin. Agreement between methods doesn't show that they're right.", "quantities": [{"quantity": "Ru 3d5/2 binding energy from the Fermi level, in eV", "methods_and_checks": ["Plane-wave PAW DFT in VASP 6.6.1, as the difference of total energies with and without a core hole, corrected on a surface for the hole's periodic images. Each functional takes the same structure, which r²SCAN+rVV10 in our DFT code relaxed, mostly from a learned potential's proposal. Each element's binding energies are tied to one measured line, so the functionals' agreement on their size shows little, and it's their changes between members that test them. The runs have a frozen core, and on our test molecules r²SCAN's 2p shifts of Al, Si, P and S were on average 6 to 7% larger than all-electron PySCF's, by up to 0.6 eV, and some metals' were off by as large a share or more. A small shift whose initial- and final-state parts nearly cancel can be off by a larger one. A member with unlike atoms of an element gives the sort that its note names. Unless the quantity names an element, that atom can be of another element from one member to the next, as the one that binds comes first. Outside metals each face has its own zero, its vacuum level, so a change of binding energy between faces includes that of their potentials, and spectra wouldn't show it as it stands. Members can differ in their site and coverage, and their own records have the known errors."], "members": [{"member": "Pt(111), with a quarter layer of O in fcc hollows (2×2)", "note": "3d5/2 of Ru in C9H9O3Ru, bonded to 7 C, and to Pt of the surface; its own record has a doubt; its sort is unchecked against measurements", "r²SCAN": 280.51, "RPBE": 280.48, "PBEsol": 280.41}, {"member": "Ru(0001), with a quarter layer of O in hcp hollows (2×2)", "note": "3d5/2 of Ru in C9H9O3Ru, bonded to 7 C; its sort is unchecked against measurements", "r²SCAN": 280.89, "RPBE": 280.84, "PBEsol": 280.78}, {"member": "bare Pt(111)", "note": "3d5/2 of Ru in C9H9O3Ru, bonded to 7 C, and to Pt of the surface; its own record has a doubt; its sort is unchecked against measurements", "r²SCAN": 280.53, "RPBE": 280.5, "PBEsol": 280.43}, {"member": "bare Ru(0001)", "note": "3d5/2 of Ru in C9H9O3Ru, bonded to 7 C; its own record has a doubt; its sort is unchecked against measurements", "r²SCAN": 281.27, "RPBE": 281.15, "PBEsol": 281.04}], "agreement": {"margin": 0.1, "all methods": {"on_each_member's_sign": {"agree": 4, "disagree": 0}, "on_each_pair's_order": {"agree": 5, "disagree": 0, "too_close_to_tell": 1}}, "RPBE against r²SCAN": {"on_each_member's_sign": {"agree": 4, "disagree": 0}, "on_each_pair's_order": {"agree": 5, "disagree": 0, "too_close_to_tell": 1}, "mean_difference": -0.0575, "mean_absolute_difference_as_percent_of_the_mean_size": 0.0, "mean_absolute_difference_in_changes_between_members_as_percent_of_their_mean_size": 11.0}, "PBEsol against r²SCAN": {"on_each_member's_sign": {"agree": 4, "disagree": 0}, "on_each_pair's_order": {"agree": 5, "disagree": 0, "too_close_to_tell": 1}, "mean_difference": -0.135, "mean_absolute_difference_as_percent_of_the_mean_size": 0.0, "mean_absolute_difference_in_changes_between_members_as_percent_of_their_mean_size": 15.2}}}, {"quantity": "C 1s binding energy from the Fermi level, in eV", "methods_and_checks": ["Plane-wave PAW DFT in VASP 6.6.1, as the difference of total energies with and without a core hole, corrected on a surface for the hole's periodic images. Each functional takes the same structure, which r²SCAN+rVV10 in our DFT code relaxed, mostly from a learned potential's proposal. Each element's binding energies are tied to one measured line, so the functionals' agreement on their size shows little, and it's their changes between members that test them. The runs have a frozen core, and on our test molecules r²SCAN's 2p shifts of Al, Si, P and S were on average 6 to 7% larger than all-electron PySCF's, by up to 0.6 eV, and some metals' were off by as large a share or more. A small shift whose initial- and final-state parts nearly cancel can be off by a larger one. A member with unlike atoms of an element gives the sort that its note names. Unless the quantity names an element, that atom can be of another element from one member to the next, as the one that binds comes first. Outside metals each face has its own zero, its vacuum level, so a change of binding energy between faces includes that of their potentials, and spectra wouldn't show it as it stands. Members can differ in their site and coverage, and their own records have the known errors."], "members": [{"member": "Pt(111), with a quarter layer of O in fcc hollows (2×2)", "note": "1s of C in C9H9O3Ru, bonded to O and Ru, and to Pt of the surface; the mean of 1 at 285.51 and 1 at 286.13 in r²SCAN; its own record has a doubt; its sort is unchecked against measurements", "r²SCAN": 285.82, "RPBE": 285.72, "PBEsol": 285.93}, {"member": "Ru(0001), with a quarter layer of O in hcp hollows (2×2)", "note": "1s of C in C9H9O3Ru, bonded to O and Ru, and to 3 Ru of the surface; its sort is unchecked against measurements", "r²SCAN": 285.49, "RPBE": 285.49, "PBEsol": 285.69}, {"member": "bare Pt(111)", "note": "1s of C in C9H9O3Ru, bonded to O and Ru, and to Pt of the surface; its own record has a doubt; its sort is unchecked against measurements", "r²SCAN": 285.77, "RPBE": 285.68, "PBEsol": 285.89}, {"member": "bare Ru(0001)", "note": "1s of C in C9H9O3Ru, bonded to 2 H and C, and to Ru of the surface; its own record has a doubt; its sort is unchecked against measurements", "r²SCAN": 283.56, "RPBE": 283.59, "PBEsol": 283.63}], "agreement": {"margin": 0.1, "all methods": {"on_each_member's_sign": {"agree": 4, "disagree": 0}, "on_each_pair's_order": {"agree": 5, "disagree": 0, "too_close_to_tell": 1}}, "RPBE against r²SCAN": {"on_each_member's_sign": {"agree": 4, "disagree": 0}, "on_each_pair's_order": {"agree": 5, "disagree": 0, "too_close_to_tell": 1}, "mean_difference": -0.04, "mean_absolute_difference_as_percent_of_the_mean_size": 0.0, "mean_absolute_difference_in_changes_between_members_as_percent_of_their_mean_size": 6.8}, "PBEsol against r²SCAN": {"on_each_member's_sign": {"agree": 4, "disagree": 0}, "on_each_pair's_order": {"agree": 5, "disagree": 0, "too_close_to_tell": 1}, "mean_difference": 0.125, "mean_absolute_difference_as_percent_of_the_mean_size": 0.0, "mean_absolute_difference_in_changes_between_members_as_percent_of_their_mean_size": 5.7}}}, {"quantity": "O 1s binding energy from the Fermi level, in eV", "methods_and_checks": ["Plane-wave PAW DFT in VASP 6.6.1, as the difference of total energies with and without a core hole, corrected on a surface for the hole's periodic images. Each functional takes the same structure, which r²SCAN+rVV10 in our DFT code relaxed, mostly from a learned potential's proposal. Each element's binding energies are tied to one measured line, so the functionals' agreement on their size shows little, and it's their changes between members that test them. The runs have a frozen core, and on our test molecules r²SCAN's 2p shifts of Al, Si, P and S were on average 6 to 7% larger than all-electron PySCF's, by up to 0.6 eV, and some metals' were off by as large a share or more. A small shift whose initial- and final-state parts nearly cancel can be off by a larger one. A member with unlike atoms of an element gives the sort that its note names. Unless the quantity names an element, that atom can be of another element from one member to the next, as the one that binds comes first. Outside metals each face has its own zero, its vacuum level, so a change of binding energy between faces includes that of their potentials, and spectra wouldn't show it as it stands. Members can differ in their site and coverage, and their own records have the known errors."], "members": [{"member": "Pt(111), with a quarter layer of O in fcc hollows (2×2)", "note": "1s of O in C9H9O3Ru, bonded to C; the mean of 2 at 530.98 and 1 at 532.65 in r²SCAN; its own record has a doubt; its sort is unchecked against measurements", "r²SCAN": 531.53, "RPBE": 531.51, "PBEsol": 531.6}, {"member": "Ru(0001), with a quarter layer of O in hcp hollows (2×2)", "note": "1s of O in C9H9O3Ru, bonded to C, and to Ru of the surface; its sort is unchecked against measurements", "r²SCAN": 530.98, "RPBE": 530.99, "PBEsol": 531.14}, {"member": "bare Pt(111)", "note": "1s of O in C9H9O3Ru, bonded to C; the mean of 2 at 531.14 and 1 at 532.75 in r²SCAN; its own record has a doubt; its sort is unchecked against measurements", "r²SCAN": 531.68, "RPBE": 531.64, "PBEsol": 531.72}, {"member": "bare Ru(0001)", "note": "1s of O in C9H9O3Ru, bonded to C; its own record has a doubt; its sort is unchecked against measurements", "r²SCAN": 533.4, "RPBE": 533.26, "PBEsol": 533.31}], "agreement": {"margin": 0.1, "all methods": {"on_each_member's_sign": {"agree": 4, "disagree": 0}, "on_each_pair's_order": {"agree": 6, "disagree": 0}}, "RPBE against r²SCAN": {"on_each_member's_sign": {"agree": 4, "disagree": 0}, "on_each_pair's_order": {"agree": 6, "disagree": 0}, "mean_difference": -0.0475, "mean_absolute_difference_as_percent_of_the_mean_size": 0.0, "mean_absolute_difference_in_changes_between_members_as_percent_of_their_mean_size": 6.3}, "PBEsol against r²SCAN": {"on_each_member's_sign": {"agree": 4, "disagree": 0}, "on_each_pair's_order": {"agree": 6, "disagree": 0}, "mean_difference": 0.045, "mean_absolute_difference_as_percent_of_the_mean_size": 0.0, "mean_absolute_difference_in_changes_between_members_as_percent_of_their_mean_size": 10.5}}}, {"quantity": "shift from the substrate's own line, of a surface atom that the species has changed, in eV", "methods_and_checks": ["Plane-wave PAW DFT in VASP 6.6.1, as the difference of total energies with and without a core hole, corrected on a surface for the hole's periodic images. Each functional takes the same structure, which r²SCAN+rVV10 in our DFT code relaxed, mostly from a learned potential's proposal. Each element's binding energies are tied to one measured line, so the functionals' agreement on their size shows little, and it's their changes between members that test them. The runs have a frozen core, and on our test molecules r²SCAN's 2p shifts of Al, Si, P and S were on average 6 to 7% larger than all-electron PySCF's, by up to 0.6 eV, and some metals' were off by as large a share or more. A small shift whose initial- and final-state parts nearly cancel can be off by a larger one. A member with unlike atoms of an element gives the sort that its note names. Unless the quantity names an element, that atom can be of another element from one member to the next, as the one that binds comes first. Outside metals each face has its own zero, its vacuum level, so a change of binding energy between faces includes that of their potentials, and spectra wouldn't show it as it stands. Members can differ in their site and coverage, and their own records have the known errors."], "members": [{"member": "Pt(111), with a quarter layer of O in fcc hollows (2×2)", "note": "4f7/2 of surface Pt bonded to 9 Pt, and to C of the species; its own record has a doubt; its sort is unchecked against measurements", "r²SCAN": 0.27, "RPBE": 0.21, "PBEsol": 0.19}, {"member": "Ru(0001), with a quarter layer of O in hcp hollows (2×2)", "note": "3d5/2 of surface Ru bonded to 9 Ru, and to O and C of the species; its sort is unchecked against measurements", "r²SCAN": -0.15, "RPBE": -0.13, "PBEsol": -0.12}, {"member": "bare Pt(111)", "note": "4f7/2 of surface Pt bonded to 9 Pt, and to C of the species; its own record has a doubt; its sort is unchecked against measurements", "r²SCAN": 0.55, "RPBE": 0.49, "PBEsol": 0.47}, {"member": "bare Ru(0001)", "note": "3d5/2 of surface Ru bonded to 9 Ru, and to C of the species; its own record has a doubt; its sort is unchecked against measurements", "r²SCAN": -0.28, "RPBE": -0.26, "PBEsol": -0.23}], "agreement": {"margin": 0.1, "all methods": {"on_each_member's_sign": {"agree": 4, "disagree": 0}, "on_each_pair's_order": {"agree": 6, "disagree": 0}}, "RPBE against r²SCAN": {"on_each_member's_sign": {"agree": 4, "disagree": 0}, "on_each_pair's_order": {"agree": 6, "disagree": 0}, "mean_difference": -0.02, "mean_absolute_difference_as_percent_of_the_mean_size": 12.8, "mean_absolute_difference_in_changes_between_members_as_percent_of_their_mean_size": 11.0}, "PBEsol against r²SCAN": {"on_each_member's_sign": {"agree": 4, "disagree": 0}, "on_each_pair's_order": {"agree": 6, "disagree": 0}, "mean_difference": -0.02, "mean_absolute_difference_as_percent_of_the_mean_size": 19.2, "mean_absolute_difference_in_changes_between_members_as_percent_of_their_mean_size": 17.2}}}]}